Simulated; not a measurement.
{"formula": "Cu3RhO6", "space_group": "R3", "property": "Bader charges", "method": {"name": "r²SCAN, with Bader's analysis of the density", "program": "our DFT code", "known_error": "In our tests on over 100 crystals, our DFT code's and VASP's mean charges of an element differed by 0.01 e in the median, and by about 0.3 e at most, in perchlorates, where our DFT code's match a calculation with all the electrons."}, "notes": ["A Bader charge is not an oxidation state: in a salt it's usually smaller, and in an alloy it also counts how the atoms share the space.", "Our own script averages the atoms' charges, and gives any maximum of the density on a bond between two like atoms of a non-metal or metalloid to those atoms.", "The remaining notes are on the crystal's structure and ground state.", "r²SCAN can choose the wrong magnetic order, or give one to a crystal that really has none."], "caution": "The crystal's structure or ground state is in some doubt; see the notes after the results.", "values": {"mean_charges_e": {"Cu": 1.39, "Rh": 1.59, "O": -0.96}, "mean_basin_volumes_Å3": {"Cu": 7.9, "Rh": 10.9, "O": 10.5}}, "structure": {"cell": {"a": 5, "c": 13.481}, "sites": [["Cu", "3a", 0, 0, 0], ["Cu", "3a", 0, 0, 0.1998], ["Cu", "3a", 0, 0, 0.4952], ["Rh", "3a", 0, 0, 0.6934], ["O", "9b", 0.0066, 0.7004, 0.5962], ["O", "9b", 0.027, 0.3617, 0.7625]], "relaxed_in": "r²SCAN", "starting_structure": "a calculated one from the Alexandria database"}, "ground_state": {"method": "r²SCAN", "program": "our DFT code", "energy_above_hull_meV_per_atom": 58, "magnetic_order": "ferrimagnetic"}, "notes_on_the_results": {"notes": ["The remaining notes are on the crystal's structure and ground state.", "Without a U, the gap in r²SCAN of a compound with moments on an open d shell can be several times too narrow."]}, "run_times": {"this_property": ["Our DFT code, r²SCAN single point with Bader charges (10 atoms, 432 k-points, spin-polarised): 69 s on 4 vCPUs (AMD EPYC)."]}}